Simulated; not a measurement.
{"formula": "BaCu2Se2", "space_group": "Pnma", "property": "shifts of the vibrations at Γ with pressure", "method": {"name": "harmonic modes at Γ, from force constants by perturbation theory in r²SCAN, in cells with 2% less and more volume, with the shape and atoms relaxed", "program": "The DFT code, with our own scripts for the modes and their slopes", "known_error": "In our tests on 14 insulators without moments, half of 62 measured slopes, all under 10 cm⁻¹ per GPa, were met within 0.4, and nine in ten within 1.1."}, "notes": ["A Grüneisen parameter is −d ln ν/d ln V, and a slope is that times the frequency over the bulk modulus, both at zero pressure and 0 K.", "Under 50 cm⁻¹ neither a Grüneisen parameter nor a slope counts as a value, since a small error in the forces can change them much.", "In our tests, two codes' Grüneisen parameters differed by up to 0.15 for lines above 170 cm⁻¹, and mostly by up to 0.4 for those from 90 to 150, and none under 90 was compared. For a line near 90 cm⁻¹ that pressure softens fast, they were −5.9 and −4.4.", "Polar modes are taken at their transverse frequencies.", "The remaining notes are on the crystal's structure and ground state.", "r²SCAN puts Cu's and Ag's filled d levels too high, so such a compound's gap is typically 0.6 to 1.1 eV too narrow, and can close."], "values": {"highest_mode_slope_cm-1_per_GPa": 5.7, "highest_mode_gruneisen_parameter": 1.83, "least_gruneisen_parameter_of_modes_from_50_cm-1": 1.4, "modes": [{"frequency_cm-1": 47, "symmetry": "Au", "allowed_in": "neither Raman nor infrared", "gruneisen_parameter": null, "slope_cm-1_per_GPa": null, "kinetic_energy_and_motion": "Cu 55%, Ba 24%, Se 21%"}, {"frequency_cm-1": 51, "symmetry": "Ag", "allowed_in": "Raman", "gruneisen_parameter": 3.3, "slope_cm-1_per_GPa": 2.7, "kinetic_energy_and_motion": "Ba 52%, Cu 31%, Se 17%"}, {"frequency_cm-1": 54, "symmetry": "B1g", "allowed_in": "Raman", "gruneisen_parameter": 2.5, "slope_cm-1_per_GPa": 2.1, "kinetic_energy_and_motion": "Cu 45%, Se 36%, Ba 19%"}, {"frequency_cm-1": 54, "symmetry": "B3g", "allowed_in": "Raman", "gruneisen_parameter": 2.6, "slope_cm-1_per_GPa": 2.2, "kinetic_energy_and_motion": "Cu 47%, Se 29%, Ba 24%"}, {"frequency_cm-1": 58, "symmetry": "Ag", "allowed_in": "Raman", "gruneisen_parameter": 2.1, "slope_cm-1_per_GPa": 1.9, "kinetic_energy_and_motion": "Ba 48%, Cu 28%, Se 24%"}, {"frequency_cm-1": 61, "symmetry": "B1u", "allowed_in": "infrared", "gruneisen_parameter": 2.0, "slope_cm-1_per_GPa": 1.9, "kinetic_energy_and_motion": "Cu 57%, Se 25%, Ba 18%"}, {"frequency_cm-1": 62, "symmetry": "B1g", "allowed_in": "Raman", "gruneisen_parameter": 1.7, "slope_cm-1_per_GPa": 1.7, "kinetic_energy_and_motion": "Cu 48%, Se 40%"}, {"frequency_cm-1": 62, "symmetry": "B2u", "allowed_in": "infrared", "gruneisen_parameter": 3.0, "slope_cm-1_per_GPa": 3.0, "kinetic_energy_and_motion": "Cu 82%"}, {"frequency_cm-1": 63, "symmetry": "Au", "allowed_in": "neither Raman nor infrared", "gruneisen_parameter": 1.7, "slope_cm-1_per_GPa": 1.7, "kinetic_energy_and_motion": "Cu 62%, Se 26%"}, {"frequency_cm-1": 63, "symmetry": "B3g", "allowed_in": "Raman", "gruneisen_parameter": 2.5, "slope_cm-1_per_GPa": 2.5, "kinetic_energy_and_motion": "Cu 54%, Se 37%"}, {"frequency_cm-1": 66, "symmetry": "B3u", "allowed_in": "infrared", "gruneisen_parameter": 2.3, "slope_cm-1_per_GPa": 2.4, "kinetic_energy_and_motion": "Cu 75%, Se 24%"}, {"frequency_cm-1": 67, "symmetry": "B1u", "allowed_in": "infrared", "gruneisen_parameter": 2.6, "slope_cm-1_per_GPa": 2.8, "kinetic_energy_and_motion": "Cu 46%, Ba 44%"}, {"frequency_cm-1": 71, "symmetry": "Ag", "allowed_in": "Raman", "gruneisen_parameter": 1.7, "slope_cm-1_per_GPa": 1.9, "kinetic_energy_and_motion": "Cu 67%, Se 18%, Ba 15%"}, {"frequency_cm-1": 73, "symmetry": "B2g", "allowed_in": "Raman", "gruneisen_parameter": 2.5, "slope_cm-1_per_GPa": 2.9, "kinetic_energy_and_motion": "Cu 92%"}, {"frequency_cm-1": 74, "symmetry": "B3u", "allowed_in": "infrared", "gruneisen_parameter": 1.7, "slope_cm-1_per_GPa": 2.0, "kinetic_energy_and_motion": "Ba 41%, Cu 40%, Se 19%"}, {"frequency_cm-1": 79, "symmetry": "B1g", "allowed_in": "Raman", "gruneisen_parameter": 2.7, "slope_cm-1_per_GPa": 3.4, "kinetic_energy_and_motion": "Ba 63%, Cu 33%"}, {"frequency_cm-1": 80, "symmetry": "B2g", "allowed_in": "Raman", "gruneisen_parameter": 2.2, "slope_cm-1_per_GPa": 2.8, "kinetic_energy_and_motion": "Cu 47%, Ba 31%, Se 22%"}, {"frequency_cm-1": 84, "symmetry": "Ag", "allowed_in": "Raman", "gruneisen_parameter": 2.4, "slope_cm-1_per_GPa": 3.2, "kinetic_energy_and_motion": "Cu 63%, Ba 29%"}, {"frequency_cm-1": 86, "symmetry": "B3g", "allowed_in": "Raman", "gruneisen_parameter": 2.0, "slope_cm-1_per_GPa": 2.7, "kinetic_energy_and_motion": "Ba 65%, Cu 27%"}, {"frequency_cm-1": 88, "symmetry": "B2g", "allowed_in": "Raman", "gruneisen_parameter": 1.9, "slope_cm-1_per_GPa": 2.7, "kinetic_energy_and_motion": "Cu 59%, Se 29%"}, {"frequency_cm-1": 89, "symmetry": "Au", "allowed_in": "neither Raman nor infrared", "gruneisen_parameter": 2.0, "slope_cm-1_per_GPa": 2.9, "kinetic_energy_and_motion": "Ba 62%, Cu 28%"}, {"frequency_cm-1": 91, "symmetry": "B1u", "allowed_in": "infrared", "gruneisen_parameter": 2.6, "slope_cm-1_per_GPa": 3.8, "kinetic_energy_and_motion": "Cu 63%, Se 22%, Ba 16%"}, {"frequency_cm-1": 91, "symmetry": "B3u", "allowed_in": "infrared", "gruneisen_parameter": 2.2, "slope_cm-1_per_GPa": 3.2, "kinetic_energy_and_motion": "Cu 45%, Ba 43%"}, {"frequency_cm-1": 93, "symmetry": "B2u", "allowed_in": "infrared", "gruneisen_parameter": 2.1, "slope_cm-1_per_GPa": 3.1, "kinetic_energy_and_motion": "Ba 53%, Cu 35%"}, {"frequency_cm-1": 98, "symmetry": "Ag", "allowed_in": "Raman", "gruneisen_parameter": 1.8, "slope_cm-1_per_GPa": 2.8, "kinetic_energy_and_motion": "Cu 52%, Se 27%, Ba 21%"}, {"frequency_cm-1": 99, "symmetry": "B2g", "allowed_in": "Raman", "gruneisen_parameter": 2.5, "slope_cm-1_per_GPa": 3.9, "kinetic_energy_and_motion": "Cu 63%, Ba 20%, Se 17%"}, {"frequency_cm-1": 99, "symmetry": "B3u", "allowed_in": "infrared", "gruneisen_parameter": 2.9, "slope_cm-1_per_GPa": 4.6, "kinetic_energy_and_motion": "Cu 52%, Se 31%, Ba 17%"}, {"frequency_cm-1": 102, "symmetry": "B1u", "allowed_in": "infrared", "gruneisen_parameter": 1.5, "slope_cm-1_per_GPa": 2.4, "kinetic_energy_and_motion": "Se 35%, Ba 34%, Cu 31%"}, {"frequency_cm-1": 105, "symmetry": "B2g", "allowed_in": "Raman", "gruneisen_parameter": 2.1, "slope_cm-1_per_GPa": 3.5, "kinetic_energy_and_motion": "Ba 58%, Cu 37%"}, {"frequency_cm-1": 112, "symmetry": "Au", "allowed_in": "neither Raman nor infrared", "gruneisen_parameter": 3.9, "slope_cm-1_per_GPa": 6.9, "kinetic_energy_and_motion": "Se 83%, Cu 16%; stretches Cu–Se"}, {"frequency_cm-1": 113, "symmetry": "B1u", "allowed_in": "infrared", "gruneisen_parameter": 2.1, "slope_cm-1_per_GPa": 3.7, "kinetic_energy_and_motion": "Cu 41%, Ba 30%, Se 29%"}, {"frequency_cm-1": 114, "symmetry": "B2g", "allowed_in": "Raman", "gruneisen_parameter": 1.8, "slope_cm-1_per_GPa": 3.2, "kinetic_energy_and_motion": "Ba 61%, Se 28%"}, {"frequency_cm-1": 114, "symmetry": "B2u", "allowed_in": "infrared", "gruneisen_parameter": 3.7, "slope_cm-1_per_GPa": 6.7, "kinetic_energy_and_motion": "Se 76%; stretches Cu–Se"}, {"frequency_cm-1": 117, "symmetry": "Ag", "allowed_in": "Raman", "gruneisen_parameter": 2.2, "slope_cm-1_per_GPa": 4.1, "kinetic_energy_and_motion": "Cu 66%, Se 28%"}, {"frequency_cm-1": 124, "symmetry": "B3u", "allowed_in": "infrared", "gruneisen_parameter": 1.7, "slope_cm-1_per_GPa": 3.4, "kinetic_energy_and_motion": "Ba 60%, Cu 33%"}, {"frequency_cm-1": 128, "symmetry": "B1u", "allowed_in": "infrared", "gruneisen_parameter": 3.6, "slope_cm-1_per_GPa": 7.2, "kinetic_energy_and_motion": "Cu 59%, Se 38%; stretches Cu–Se"}, {"frequency_cm-1": 131, "symmetry": "B3u", "allowed_in": "infrared", "gruneisen_parameter": 2.6, "slope_cm-1_per_GPa": 5.4, "kinetic_energy_and_motion": "Cu 56%, Se 44%; stretches Cu–Se"}, {"frequency_cm-1": 135, "symmetry": "B2g", "allowed_in": "Raman", "gruneisen_parameter": 1.9, "slope_cm-1_per_GPa": 4.0, "kinetic_energy_and_motion": "Se 48%, Cu 44%"}, {"frequency_cm-1": 139, "symmetry": "B3g", "allowed_in": "Raman", "gruneisen_parameter": 3.4, "slope_cm-1_per_GPa": 7.5, "kinetic_energy_and_motion": "Se 65%, Cu 35%; stretches Cu–Se"}, {"frequency_cm-1": 140, "symmetry": "B1g", "allowed_in": "Raman", "gruneisen_parameter": 3.4, "slope_cm-1_per_GPa": 7.5, "kinetic_energy_and_motion": "Se 60%, Cu 37%; stretches Cu–Se"}, {"frequency_cm-1": 145, "symmetry": "Ag", "allowed_in": "Raman", "gruneisen_parameter": 2.4, "slope_cm-1_per_GPa": 5.5, "kinetic_energy_and_motion": "Cu 58%, Se 36%; stretches Cu–Se"}, {"frequency_cm-1": 146, "symmetry": "B3u", "allowed_in": "infrared", "gruneisen_parameter": 2.2, "slope_cm-1_per_GPa": 5.1, "kinetic_energy_and_motion": "Se 84%; stretches Cu–Se"}, {"frequency_cm-1": 151, "symmetry": "B1u", "allowed_in": "infrared", "gruneisen_parameter": 1.7, "slope_cm-1_per_GPa": 4.0, "kinetic_energy_and_motion": "Se 61%, Cu 21%, Ba 17%"}, {"frequency_cm-1": 154, "symmetry": "B3u", "allowed_in": "infrared", "gruneisen_parameter": 2.5, "slope_cm-1_per_GPa": 6.1, "kinetic_energy_and_motion": "Se 65%, Cu 34%; stretches Cu–Se"}, {"frequency_cm-1": 158, "symmetry": "B2g", "allowed_in": "Raman", "gruneisen_parameter": 1.4, "slope_cm-1_per_GPa": 3.5, "kinetic_energy_and_motion": "Se 96%"}, {"frequency_cm-1": 160, "symmetry": "B1u", "allowed_in": "infrared", "gruneisen_parameter": 2.6, "slope_cm-1_per_GPa": 6.5, "kinetic_energy_and_motion": "Se 65%, Cu 35%; stretches Cu–Se"}, {"frequency_cm-1": 162, "symmetry": "Ag", "allowed_in": "Raman", "gruneisen_parameter": 1.8, "slope_cm-1_per_GPa": 4.5, "kinetic_energy_and_motion": "Se 75%, Ba 21%"}, {"frequency_cm-1": 178, "symmetry": "Ag", "allowed_in": "Raman", "gruneisen_parameter": 2.38, "slope_cm-1_per_GPa": 6.7, "kinetic_energy_and_motion": "Se 80%, Cu 20%; stretches Cu–Se"}, {"frequency_cm-1": 180, "symmetry": "Au", "allowed_in": "neither Raman nor infrared", "gruneisen_parameter": 2.26, "slope_cm-1_per_GPa": 6.4, "kinetic_energy_and_motion": "Se 60%, Cu 39%; stretches Cu–Se"}, {"frequency_cm-1": 180, "symmetry": "B2u", "allowed_in": "infrared", "gruneisen_parameter": 2.24, "slope_cm-1_per_GPa": 6.4, "kinetic_energy_and_motion": "Se 60%, Cu 39%; stretches Cu–Se"}, {"frequency_cm-1": 180, "symmetry": "B1u", "allowed_in": "infrared", "gruneisen_parameter": 1.72, "slope_cm-1_per_GPa": 4.9, "kinetic_energy_and_motion": "Se 78%, Cu 17%; stretches Cu–Se"}, {"frequency_cm-1": 181, "symmetry": "B3u", "allowed_in": "infrared", "gruneisen_parameter": 1.71, "slope_cm-1_per_GPa": 4.9, "kinetic_energy_and_motion": "Se 77%, Cu 22%; stretches Cu–Se"}, {"frequency_cm-1": 186, "symmetry": "B2g", "allowed_in": "Raman", "gruneisen_parameter": 2.16, "slope_cm-1_per_GPa": 6.4, "kinetic_energy_and_motion": "Se 74%, Cu 22%; stretches Cu–Se"}, {"frequency_cm-1": 189, "symmetry": "B3g", "allowed_in": "Raman", "gruneisen_parameter": 2.2, "slope_cm-1_per_GPa": 6.6, "kinetic_energy_and_motion": "Se 62%, Cu 37%; stretches Cu–Se"}, {"frequency_cm-1": 189, "symmetry": "B1g", "allowed_in": "Raman", "gruneisen_parameter": 2.22, "slope_cm-1_per_GPa": 6.7, "kinetic_energy_and_motion": "Se 61%, Cu 37%; stretches Cu–Se"}, {"frequency_cm-1": 190, "symmetry": "Ag", "allowed_in": "Raman", "gruneisen_parameter": 1.86, "slope_cm-1_per_GPa": 5.6, "kinetic_energy_and_motion": "Se 88%; stretches Cu–Se"}, {"frequency_cm-1": 196, "symmetry": "B2g", "allowed_in": "Raman", "gruneisen_parameter": 1.83, "slope_cm-1_per_GPa": 5.7, "kinetic_energy_and_motion": "Se 75%, Cu 21%; stretches Cu–Se"}], "bulk_modulus_GPa": 63, "percent_change_of_axes_for_1_percent_of_volume": {"a": 0.44, "b": 0.3, "c": 0.26}}, "structure": {"cell": {"a": 9.576, "b": 4.198, "c": 10.783}, "sites": [["Ba", "4c", 0.2414, 0.25, 0.1772], ["Cu", "4c", 0.0555, 0.25, 0.8885], ["Cu", "4c", 0.0783, 0.25, 0.4572], ["Se", "4c", 0.341, 0.25, 0.4608], ["Se", "4c", 0.4788, 0.25, 0.8309]], "relaxed_in": "r²SCAN", "starting_structure": "a measured one from the Crystallography Open Database"}, "ground_state": {"method": "r²SCAN", "program": "dft", "energy_above_hull_meV_per_atom": 1, "magnetic_order": "none"}, "notes_on_the_results": {"notes": ["A separate calculation of its harmonic spectrum, by frozen waves, found no imaginary mode at its own wavevectors.", "The remaining notes are on the crystal's structure and ground state.", "An estimate puts this formula's other structure higher. It rests on a stored DFT result in the DFT code's r²SCAN+D3, shifted by a fit to the scale of the DFT code's r²SCAN. Only the shift depends on a structure that a learned potential relaxed."]}, "run_times": {"this_property": ["r²SCAN relaxation in a fixed cell, 6 runs (20 atoms, 96 k-points): from 20 s (2 steps) to 49 s (4 steps) on 16 vCPUs (AMD EPYC), summing to 3.5 min.", "r²SCAN DFPT Γ-point phonons with their ground state, 4 runs (20 atoms): from 3.4 min (60 k-points) to 7.5 min (216 k-points) on 16 vCPUs (Intel Xeon), summing to 26 min.", "Together these used 7.8 vCPU-hours."]}}